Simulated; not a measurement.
{"formula": "RbAmO2(CO3)", "space_group": "P6_3/mmc", "property": "orbital make-up of the electronic states", "method": {"name": "r²SCAN, with Löwdin's projections of the states", "program": "our DFT code", "known_error": "In our tests on 61 crystals, our DFT code and VASP agreed within 0.05 eV on a centre and 1 point on a share nine times in ten, but another choice of orbitals often changes a share by 10 to 60% of itself, and typically moves a centre by 0.1 eV, or by 0.3 for an early metal's d and 0.7 for a metal's p."}, "notes": ["Our DFT code projects the states on free atoms' orbitals, made orthogonal by Löwdin's method, and our own script averages over energy, so counts and shares are approximate.", "A shell's centre is the mean energy of the middle 80% of its filled states, over all its element's atoms, and its marks are the means around their 10% and 90% points. Its count includes its share of the bonds, so a formally empty shell has one too.", "What a shell has below the lowest energy that is counted, as in the 2s bands of N, O and F, is left out, so its count can be short.", "Energies are from the valence-band top, and states are counted down to −12 eV, or −17 for Rb 4p. A shell may have gaps between its marks, so its centre is a mean and needn't be a level. Weight in a distant band can pull a mark far out, and the centre too.", "In reality the 5f states of Am are much changed by spin–orbit coupling and by correlation, which are left out, so their figures are only a rough guide.", "The shares of the highest filled and the lowest empty state are means over any states that are degenerate with them. Those within 0.3 eV can differ, since a flatter band nearby can outweigh that state.", "The rest of the states lies in shells that aren't named, such as most elements' outer s, or in no orbital, as between the atoms. Most metals' empty p shells aren't projected on, so their neighbours' counts and shares take in part of that weight.", "The d shell of Am is wide enough to take in part of the neighbours' states, so its weight in the filled states can be too high.", "These states are calculated without spin–orbit coupling, which would split Rb 4p.", "The remaining notes are on the crystal's structure and ground state.", "Nearly all the compounds of Am from which the hull is built are copies of like elements' compounds, so a missing competing phase is likelier than usual.", "A partly filled 5f shell has several states in r²SCAN, and a calculation can end in one that is up to 0.1 eV per atom above the lowest, with another gap and another ranking of the magnetic orders. In our tests against measurement, r²SCAN bound trivalent americium too weakly, by about 0.8 eV for each Am atom, and tetravalent by 0.4. So it can make americium divalent where it really isn't.", "r²SCAN puts the filled 5f levels of americium too high and the empty ones too low, so the real gap may be much wider than r²SCAN's, as it was by 1.5 to 2 eV in our tests of three dioxides.", "r²SCAN can choose the wrong magnetic order, or give one to a crystal that really has none."], "caution": "The crystal's structure or ground state is in some doubt; see the notes after the results.", "values": {"filled_shells": {"Rb 4p": {"electrons_per_atom": 5.9, "centre_eV": -10.78, "lower_mark_eV": -10.9, "upper_mark_eV": -10.3}, "Am 6d": {"electrons_per_atom": 1.4, "centre_eV": -5.49, "lower_mark_eV": -9.1, "upper_mark_eV": -3.8}, "Am 5f": {"electrons_per_atom": 6.1, "centre_eV": -2.27, "lower_mark_eV": -4.5, "upper_mark_eV": -0.6}, "C 2p": {"electrons_per_atom": 1.4, "centre_eV": -7.97, "lower_mark_eV": -8.5, "upper_mark_eV": -7.5}, "O 2p": {"electrons_per_atom": 4.5, "centre_eV": -4.89, "lower_mark_eV": -8.5, "upper_mark_eV": -3.3}}, "shares_within_0.3_eV_of_the_valence_band_top_percent": {"Am 5f": 73, "O 2p": 24, "Am 6d": 1, "the rest": 2}, "shares_within_0.3_eV_of_the_conduction_band_bottom_percent": {"Am 5f": 67, "O 2p": 30, "the rest": 3}, "shares_of_the_highest_filled_state_percent": {"Am 5f": 67, "O 2p": 32, "the rest": 2}, "shares_of_the_lowest_empty_state_percent": {"Am 5f": 67, "O 2p": 28, "the rest": 4}}, "structure": {"cell": {"a": 5.148, "c": 10.5}, "sites": [["Rb", "2a", 0, 0, 0], ["Am", "2c", "1/3", "2/3", 0.25], ["C", "2d", "1/3", "2/3", 0.75], ["O", "4f", "1/3", "2/3", 0.0787], ["O", "6h", 0.8108, 0.6216, 0.25]], "relaxed_in": "r²SCAN", "starting_structure": "a measured one from the Crystallography Open Database"}, "ground_state": {"method": "r²SCAN", "program": "our DFT code", "energy_above_hull_meV_per_atom": 10, "magnetic_order": "antiferromagnetic", "kind_of_order_is_decided_in_this_method": false}, "notes_on_the_results": {"notes": ["The highest energy at which Rb 4p holds most of the states is −10.66 eV, and the next band begins 0.20 eV above that.", "The remaining notes are on the crystal's structure and ground state.", "The ground state's moments on americium are the spins alone, without the orbital moments that spin–orbit coupling brings. The real moments on americium, and their order, may be quite different, or they may vanish.", "The magnetic order is undecided, since the lowest states are too close to rank with confidence.", "The pattern of the opposed spins is in doubt, since the order that was lowest in rougher runs seems to lack a change of structure by which the ground state gained. The gap depends on the order: in r²SCAN and on the same k-points, another state, with a net moment of 4.0 μB per formula unit, has a gap that is 0.11 eV narrower.", "A distortion to a lower symmetry strains the crystal by up to 0.8% and shifts atoms by up to 0.03 Å, which is averaged out in the structure that is given."]}, "run_times": {"this_property": ["Our DFT code, r²SCAN single point with density of states (32 atoms, 72 k-points, 462-point k-mesh for the density of states, spin-polarised): 5.0 min on 16 vCPUs (AMD EPYC)."]}}